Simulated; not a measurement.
{"formula": "BaCoC", "space_group": "Pnma", "property": "magnetic ground state among collinear orders", "method": {"name": "r²SCAN", "program": "dft", "known_error": "On metals of V to Ni other than oxides and halides in our tests, it told rightly whether a magnet has a net moment or is an antiferromagnet in 82 of 96, made strong magnets' net moments 14% too large on average, and gave moments to 13 of 22 that have no magnetic order. Its competing phases and elements may have used any of our builds. Put on one zero, their energies agreed within 0.13 meV per atom in nine of ten, but about one magnetic run in fifty ended in another state."}, "notes": ["r²SCAN puts the magnetic metals Cr, Fe and Co too low in energy beside many of their compounds, so one that has been made can seem unstable, most of all where that element is among its competing phases."], "structure": {"cell": {"a": 5.687, "b": 3.605, "c": 11.334}, "sites": [["Ba", "4c", 0.0644, 0.25, 0.1569], ["Co", "4c", 0.4514, 0.25, 0.9359], ["C", "4c", 0.0748, 0.25, 0.413]], "relaxed_in": "r²SCAN", "starting_structure": "a calculated one from the Alexandria database"}, "values": {"magnetic_order": "none", "kind_of_order_is_decided_in_this_method": true, "net_moment_μB_per_formula_unit": 0.0}, "ground_state": {"method": "r²SCAN", "program": "dft", "energy_above_hull_meV_per_atom": 121}, "notes_on_the_results": {"notes": ["No lower state came from starting with parallel or opposed spins."]}}